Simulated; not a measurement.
{"material": "amorphous Ti₇₁Hf₁₅Zr₁₄ oxide", "family": "optical oxide films and glasses", "design": {"base": "Ti", "second": "Zr", "second_percent": 14, "third": "Hf", "third_percent": 15, "fourth": null, "fourth_percent": 0}, "nominal_atomic_percent": {"Hf": 5.0, "O": 66.67, "Ti": 23.67, "Zr": 4.67}, "method": "One cell of this glass, which learned potentials quenched from the melt and DFT then relaxed. One cell's values scatter about the glass's. Springs kept the hot anions from pairing. So fast a quench leaves more disorder than a real glass has, and the composition may really crystallise or unmix. VASP then calculated the cells in r²SCAN+rVV10 at one k-point, without spin. A cell counts as relaxed if no force is over 0.15 eV/Å. A learned potential proposes how the ions follow a strain or a field, and directions in which it slides are pinned. That can leave one cell's modulus a fifth too high. The moduli are Voigt's averages, an upper bound. Neighbours are counted within 1.32 times the cation's usual distance to its three nearest anions, and their means are over the cations. The mean bond length averages each kind of bond's median. The formation energy is from the elements' crystals and molecules, whose runs had their own cutoff and k-meshes, with no correction. The electrons' responses are plain r²SCAN's. The spectrum is of independent electrons on a finer mesh, with the empty bands raised by HSE06's shift. Tauc's line is fitted where α is 30,000 to 200,000 per cm, and no gap is given where it ends well below the cells' lowest transitions. The index is at 633 nm, from ε∞ in a finite field, with that spectrum's dispersion.", "check_against_measurements": {"summary": "Against measurements on dense films and bulk glasses of oxides and oxynitrides, this method's mean error, and its root-mean-square error in a change, were: density 1% low and 5% (45 cases); Young's modulus 18% low and 21% (29 cases); index 1% high and 3% (34 cases); dielectric constant κ 3% low and 37% (76 cases); Tauc gap 13% low and 23% (31 cases, and 1 with no value). Over amorphous materials of all sorts, they were 1% high and 2% for 50 bond lengths, and 1% high and 13% for 53 coordination numbers. No formation energy or thermal conductivity was compared.", "properties": {"density": {"bar": "met", "least_change_taken_as_resolved": "12%"}, "Young's modulus": {"bar": "missed, with an error in a change of 21% (23% among films), against a bar of 11% and 64% for predicting no change", "least_change_taken_as_resolved": "26%"}, "refractive index": {"bar": "missed, with an error in a change of 4.1% among films, against a bar of 3.5% and 19% for predicting no change", "least_change_taken_as_resolved": "7%"}, "dielectric constant κ": {"bar": "missed, with an error in a change of 37% (45% among films), against a bar of 15% and 90% for predicting no change", "least_change_taken_as_resolved": "57%"}, "Tauc gap": {"bar": "missed, with an error in a change of 23%, against a bar of 9% and 39% for predicting no change", "least_change_taken_as_resolved": "26%"}, "mean bond length": {"bar": "missed, with an error in a change of 2.7% among films, against a bar of 2% and 22% for predicting no change", "least_change_taken_as_resolved": "4%"}, "mean coordination number": {"bar": "missed, with an error in a change of 13% (15% among films), against a bar of 10% and 69% for predicting no change", "least_change_taken_as_resolved": "17%"}}}, "atoms_in_the_cell": {"Hf": 5, "O": 66, "Ti": 24, "Zr": 4}, "density_g_per_cm3": 4.832, "youngs_modulus_gpa": 127.285, "mean_coordination": 5.788, "mean_bond_length_angstrom": 1.998, "formation_energy_ev_per_atom": -3.407, "bulk_modulus_gpa": 107.193, "shear_modulus_gpa": 48.877, "failures": [], "structure_from_the_learned_potential": {"cubic_cell_side_angstrom": 10.598, "positions_angstrom": {"Hf": [[3.731, 8.644, 7.35], [5.864, 3.284, 5.779], [0.259, 9.414, 6.443], [7.465, 10.315, 10.073], [10.079, 9.209, 2.236]], "O": [[6.152, 8.45, 7.477], [8.194, 6.679, 0.371], [10.536, 7.739, 5.166], [4.398, 6.805, 6.627], [3.309, 2.164, 1.671], [1.763, 2.173, 4.244], [2.127, 5.624, 5.321], [1.822, 0.634, 0.14], [4.142, 10.388, 6.405], [0.668, 6.3, 0.074], [0.049, 8.874, 0.111], [5.574, 5.493, 9.928], [9.958, 3.317, 0.502], [9.513, 0.762, 10.41], [5.944, 8.606, 2.764], [6.947, 3.033, 3.969], [5.628, 10.504, 9.11], [3.574, 10.495, 3.459], [7.321, 0.841, 5.346], [9.576, 2.729, 8.193], [3.996, 2.197, 9.472], [8.54, 5.197, 3.582], [7.022, 1.734, 0.19], [3.999, 4.205, 6.251], [10.217, 5.368, 8.596], [2.329, 4.157, 0.426], [0.943, 3.817, 6.505], [6.5, 0.912, 2.623], [3.326, 6.044, 1.739], [9.573, 2.394, 3.302], [9.556, 5.516, 6.041], [6.179, 6.255, 1.944], [0.48, 4.93, 2.559], [8.485, 8.938, 9.087], [5.659, 5.173, 4.517], [7.841, 4.125, 9.54], [4.599, 0.287, 0.816], [6.413, 4.829, 7.125], [2.139, 5.649, 8.309], [3.261, 4.287, 3.699], [7.889, 0.98, 8.479], [7.882, 6.603, 8.247], [3.876, 7.383, 3.981], [9.337, 10.525, 3.662], [6.211, 8.668, 0.138], [3.466, 8.786, 1.248], [3.273, 9.975, 8.861], [2.517, 1.841, 6.721], [1.931, 8.169, 6.816], [5.358, 3.698, 1.766], [7.761, 7.459, 5.575], [1.353, 2.897, 9.071], [5.561, 1.997, 7.282], [10.24, 1.354, 5.989], [4.331, 2.146, 4.837], [8.856, 9.836, 6.596], [7.908, 3.022, 6.346], [0.589, 0.107, 8.095], [8.299, 9.548, 1.246], [8.769, 7.766, 2.933], [7.797, 4.053, 1.568], [1.411, 10.358, 5.074], [10.258, 7.807, 7.727], [0.904, 7.768, 2.464], [4.267, 7.705, 9.12], [1.02, 0.052, 2.474]], "Ti": [[8.774, 2.529, 9.918], [4.461, 0.965, 8.121], [4.504, 7.527, 2.358], [4.496, 9.245, 10.174], [7.904, 8.357, 7.235], [1.425, 6.267, 1.756], [9.063, 6.786, 4.628], [3.241, 0.778, 5.095], [7.877, 1.279, 3.746], [7.022, 5.245, 0.308], [1.22, 4.824, 9.508], [2.947, 0.001, 1.853], [5.601, 1.762, 1.336], [3.981, 5.906, 5.116], [0.387, 10.468, 9.888], [8.468, 1.266, 6.819], [7.272, 8.026, 1.74], [3.573, 4.074, 1.988], [2.52, 3.577, 5.405], [0.398, 1.003, 4.039], [9.587, 3.909, 2.276], [6.816, 4.679, 3.164], [0.793, 2.217, 7.333], [2.545, 2.341, 10.433]], "Zr": [[0.782, 6.216, 6.75], [9.634, 7.255, 9.578], [5.77, 6.434, 8.187], [8.464, 4.569, 7.524]]}}, "structure_relaxed_by_dft": {"cubic_cell_side_angstrom": 10.596, "positions_angstrom": {"Hf": [[3.743, 8.64, 7.338], [5.864, 3.271, 5.772], [0.27, 9.422, 6.43], [7.474, 10.305, 10.081], [10.077, 9.204, 2.235]], "O": [[6.132, 8.462, 7.454], [8.192, 6.682, 0.358], [10.514, 7.764, 5.162], [4.402, 6.799, 6.622], [3.282, 2.162, 1.679], [1.757, 2.192, 4.253], [2.118, 5.63, 5.33], [1.821, 0.63, 0.141], [4.14, 10.395, 6.41], [0.674, 6.303, 0.07], [0.034, 8.871, 0.12], [5.577, 5.481, 9.921], [9.95, 3.287, 0.523], [9.525, 0.746, 10.399], [5.933, 8.603, 2.774], [6.944, 3.025, 3.96], [5.627, 10.502, 9.126], [3.574, 10.504, 3.463], [7.319, 0.828, 5.346], [9.572, 2.714, 8.194], [3.996, 2.186, 9.49], [8.534, 5.184, 3.578], [7.04, 1.733, 0.203], [3.994, 4.198, 6.239], [10.222, 5.371, 8.587], [2.327, 4.154, 0.424], [0.923, 3.818, 6.509], [6.497, 0.895, 2.631], [3.331, 6.037, 1.724], [9.57, 2.391, 3.308], [9.553, 5.533, 6.037], [6.18, 6.256, 1.946], [0.481, 4.926, 2.551], [8.462, 8.926, 9.076], [5.658, 5.162, 4.518], [7.859, 4.13, 9.533], [4.606, 0.296, 0.82], [6.417, 4.811, 7.123], [2.152, 5.653, 8.302], [3.257, 4.296, 3.707], [7.883, 0.972, 8.488], [7.883, 6.611, 8.215], [3.866, 7.363, 3.972], [9.357, 10.517, 3.676], [6.21, 8.663, 0.147], [3.464, 8.793, 1.246], [3.274, 9.976, 8.853], [2.514, 1.85, 6.73], [1.941, 8.175, 6.79], [5.353, 3.683, 1.793], [7.749, 7.468, 5.562], [1.351, 2.908, 9.069], [5.566, 1.994, 7.286], [10.24, 1.354, 5.988], [4.345, 2.141, 4.831], [8.861, 9.84, 6.611], [7.913, 3.011, 6.333], [0.593, 0.121, 8.083], [8.295, 9.554, 1.259], [8.767, 7.759, 2.922], [7.794, 4.064, 1.562], [1.424, 10.376, 5.072], [10.305, 7.833, 7.752], [0.909, 7.766, 2.468], [4.283, 7.71, 9.111], [1.02, 0.054, 2.471]], "Ti": [[8.766, 2.521, 9.928], [4.468, 0.966, 8.133], [4.494, 7.524, 2.353], [4.488, 9.244, 10.169], [7.879, 8.372, 7.221], [1.431, 6.271, 1.752], [9.054, 6.791, 4.624], [3.249, 0.776, 5.1], [7.872, 1.27, 3.753], [7.032, 5.248, 0.299], [1.224, 4.833, 9.498], [2.956, 0.014, 1.853], [5.612, 1.763, 1.348], [3.967, 5.891, 5.117], [0.396, 10.456, 9.876], [8.474, 1.262, 6.83], [7.259, 8.024, 1.741], [3.562, 4.066, 1.994], [2.492, 3.583, 5.41], [0.399, 1.008, 4.012], [9.584, 3.912, 2.29], [6.802, 4.672, 3.163], [0.791, 2.204, 7.334], [2.532, 2.344, 10.431]], "Zr": [[0.78, 6.233, 6.76], [9.635, 7.262, 9.573], [5.772, 6.418, 8.174], [8.471, 4.56, 7.511]]}}, "run_times": ["melt and quench on the learned potential PET-MAD-S 1.6 (with VASP's single points, to correct its pressure), 6 runs (99 to 102 atoms): 7,868 to 9,589 s each on 4 vCPUs (AMD EPYC).", "r²SCAN+rVV10 relaxation in VASP, 6 runs (99 to 102 atoms): 378 to 2,210 s each on 16 vCPUs (AMD EPYC, Intel Xeon).", "r²SCAN response to a field in VASP, 4 runs (99 to 102 atoms): 1,128 to 2,112 s each on 16 vCPUs (AMD EPYC, Intel Xeon).", "r²SCAN+rVV10 force constants in VASP, 4 runs (99 to 102 atoms): 619 to 922 s each on 16 vCPUs (AMD EPYC, Intel Xeon).", "r²SCAN+rVV10 elastic constants in VASP, 6 runs (99 to 102 atoms): 902 to 1,599 s each on 16 vCPUs (AMD EPYC, Intel Xeon).", "HSE06 levels in VASP, 4 runs (99 to 102 atoms): 266 to 342 s each on 16 vCPUs (AMD EPYC).", "r²SCAN optical spectrum in VASP, 4 runs (99 to 102 atoms): 601 to 1,171 s each on 16 vCPUs (AMD EPYC)."]}